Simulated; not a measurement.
{"material": "BaSnO₃/BaZrO₃ on BaZrO₃(001)", "family": "junctions of perovskite oxides", "design": {"substrate": "BaZrO3", "face": "001", "first": "BaSnO3", "second": "BaZrO3"}, "junction": "BaSnO₃/BaZrO₃ on BaZrO₃(001)", "structure": "perovskite", "substrate": "BaZrO₃", "face": "(001)", "method": {"program": "dft", "version": "0.2.0 for most permittivities and relaxations of superlattices", "settings": "PAW at 520 eV. Each layer is relaxed in r²SCAN as a strained bulk crystal. Its band edges are those of a dielectric-dependent hybrid, which is PBE0 with its share of exact exchange set once to the inverse of the layer's electronic permittivity in r²SCAN. r²SCAN adds the shifts from a finer k-mesh and from spin–orbit coupling. The potentials at the atoms of an r²SCAN superlattice line up the two layers, whose middles are held while the interfaces relax, and the barriers are the mean of its two interfaces'."}, "check_against_measurements": {"summary": "The barrier for holes was compared with five measured junctions (Schafranek et al., 2011; Treske et al., 2015; Baniecki et al., 2017; Kim et al., 2019; Hoffmann et al., 2026), which are too few for a verdict. Two of the five are photoemission values that their authors think 0.3 and 0.4 eV too small, and two more junctions were left out since laboratories disagree. Its mean error was 0.58 eV in a value, more than the measured values' mean size of 0.34 eV, and 0.43 eV in a change between two junctions, which beats predicting no change (0.73 eV) only through one of the five. Two barriers calculated as 1.1 eV were measured as 0.16 and 0.30 eV, and one calculated as −0.54 eV as 0.15 eV. HSE06, which hadn't been chosen beforehand, did better on the same five, with 0.37 eV in a value and 0.16 eV in a change. The barrier for electrons did worse than predicting no change, with a mean error of 1.2 eV on six junctions, whose values were derived from valence offsets and gaps, or from tunnelling fits that their authors call underestimates (Kim et al., 2017 and 2019; Cho et al., 2021). Alloys and the gaps are unchecked.", "properties": {"barrier for holes": {"bar": "missed, with too few cases, an error in a change of 0.43 eV, against a bar of 0.35 and 0.73 for predicting no change, and an error in a value of 0.58 eV, against a bar of 0.17", "least_change_taken_as_resolved": "0.75 eV"}}, "failed": {"barrier for electrons": "an error in a change of 0.83 eV, against a bar of 0.13 and 0.27 for predicting no change"}}, "warnings": "An alloy is one small ordered cell, the interfaces are undoped, and the atoms don't vibrate. Whether a layer could be grown, or would relax its strain, separate or take another structure, is untested. Each bulk layer keeps a centre of inversion, so a ferroelectric is calculated unpolarised. The superlattice's free planes can polarise. In five junctions with a titanate, barring their moves in the plane changed the r²SCAN line-up by up to 0.05 eV. Relaxed in the DFT code's r²SCAN, eleven alloys' lattice constants lay from 0.1% below to 0.8% above the interpolated ones, so an alloy's strains can be out by that much. Two B cations in equal amounts are in rock-salt order, whose gap may be far from a random alloy's. The layers share an AO plane at one interface and a BO₂ plane at the other, and the barriers are the mean of the two. Those planes leave no charge even where the cations' valences differ, so any electron gas is left out.", "definitions": "The barrier for electrons is the second layer's conduction edge less the first's, and that for holes is the first's valence edge less the second's. Of the four methods, the last is the result, and the only one that the check against measurements speaks of. The substrate only sets the lattice in the plane. Strain is positive under tension, against a lattice that in an alloy is interpolated linearly between calculated ones.", "barriers_from_the_first_layer_into_the_second_eV": {"r²SCAN": {"electrons": 2.47, "holes": 0.02}, "HSE06": {"electrons": 2.607, "holes": -0.091}, "dielectric-dependent hybrid": {"electrons": 2.645, "holes": -0.088}, "that hybrid with spin–orbit coupling": {"electrons": 2.613, "holes": -0.091}}, "calculated_alignment": "between straddling and staggered, as one barrier is under 0.1 eV", "layers": [{"material": "BaSnO₃", "is_an_ordered_model_of_an_alloy": false, "strains_along_the_cell_vectors_in_the_plane_percent": [1.8, 1.8], "principal_strains_in_the_plane_percent": [1.8, 1.8], "strain_along_the_growth_percent": -1.06, "mean_bonds_A": {"Sn–O": 2.083}, "mean_B_O_B_angles_degrees": {"in the plane": 180.0, "across the plane": 180.0}, "electronic_permittivity_r2scan": 4.45, "share_of_exact_exchange": 0.225, "orbitals_of_the_edges_r2scan": {"valence": {"O 2p": 0.999}, "conduction": {"O 2s": 0.259, "Sn 5s": 0.688, "Ba 5s": 0.006, "Ba 6s": 0.047}}, "gap_eV": {"r²SCAN": 1.243, "HSE06": 2.175, "dielectric-dependent hybrid": 2.638, "that hybrid with spin–orbit coupling": 2.642}, "structure_before_relaxing_A": {"symbols": ["O", "O", "O", "O", "O", "O", "O", "O", "O", "O", "O", "O", "Sn", "Sn", "Sn", "Sn", "Ba", "Ba", "Ba", "Ba"], "cell": [[5.947, 0.0, 0.0], [0.0, 5.947, 0.0], [0.0, 0.0, 8.174164]], "positions": [[1.338075, 1.635425, -0.20435], [4.311575, 1.338075, 0.20435], [1.635425, 4.608925, -0.20435], [4.608925, 4.311575, 0.20435], [0.297356, 0.0, 2.043541], [2.676144, 2.9735, 2.043541], [1.338075, 1.635425, 4.291432], [4.311575, 1.338075, 3.882732], [1.635425, 4.608925, 4.291432], [4.608925, 4.311575, 3.882732], [-0.297356, 0.0, 6.130623], [3.270856, 2.9735, 6.130623], [0.0, 0.0, 0.0], [2.9735, 2.9735, 0.0], [0.0, 0.0, 4.087082], [2.9735, 2.9735, 4.087082], [2.9735, 0.0, 2.043541], [0.0, 2.9735, 2.043541], [2.9735, 0.0, 6.130623], [0.0, 2.9735, 6.130623]]}, "structure_after_relaxing_A": {"symbols": ["O", "O", "O", "O", "O", "O", "O", "O", "O", "O", "O", "O", "Sn", "Sn", "Sn", "Sn", "Ba", "Ba", "Ba", "Ba"], "cell": [[5.947, 0.0, 0.0], [0.0, 5.947, 0.0], [0.0, 0.0, 8.174771]], "positions": [[1.486673, 1.48682, 8.174728], [4.460173, 1.48668, 4.3e-05], [1.486827, 4.46032, 8.174728], [4.460327, 4.46018, 4.3e-05], [-0.000219, 0.000259, 2.043693], [2.973719, 2.973759, 2.043693], [1.486673, 1.48682, 4.087429], [4.460173, 1.48668, 4.087343], [1.486827, 4.46032, 4.087429], [4.460327, 4.46018, 4.087343], [5.947219, -0.000259, 6.131078], [2.973281, 2.973241, 6.131078], [0.0, 0.0, -0.0], [2.9735, 2.9735, -0.0], [0.0, 0.0, 4.087386], [2.9735, 2.9735, 4.087386], [2.973731, 5e-05, 2.043693], [-0.000231, 2.97355, 2.043693], [2.973269, -5e-05, 6.131078], [0.000231, 2.97345, 6.131078]]}}, {"material": "BaZrO₃", "is_an_ordered_model_of_an_alloy": false, "strains_along_the_cell_vectors_in_the_plane_percent": [0.0, 0.0], "principal_strains_in_the_plane_percent": [0.0, 0.0], "strain_along_the_growth_percent": 0.01, "mean_bonds_A": {"Zr–O": 2.103}, "mean_B_O_B_angles_degrees": {"in the plane": 179.7, "across the plane": 179.6}, "electronic_permittivity_r2scan": 4.48, "share_of_exact_exchange": 0.223, "orbitals_of_the_edges_r2scan": {"valence": {"O 2p": 1.0}, "conduction": {"Zr 4d": 1.0}}, "gap_eV": {"r²SCAN": 3.732, "HSE06": 4.691, "dielectric-dependent hybrid": 5.195, "that hybrid with spin–orbit coupling": 5.163}, "structure_before_relaxing_A": {"symbols": ["O", "O", "O", "O", "O", "O", "O", "O", "O", "O", "O", "O", "Zr", "Zr", "Zr", "Zr", "Ba", "Ba", "Ba", "Ba"], "cell": [[5.947, 0.0, 0.0], [0.0, 5.947, 0.0], [0.0, 0.0, 8.41]], "positions": [[1.338075, 1.635425, -0.210258], [4.311575, 1.338075, 0.210258], [1.635425, 4.608925, -0.210258], [4.608925, 4.311575, 0.210258], [0.297338, 0.0, 2.1025], [2.676162, 2.9735, 2.1025], [1.338075, 1.635425, 4.415258], [4.311575, 1.338075, 3.994742], [1.635425, 4.608925, 4.415258], [4.608925, 4.311575, 3.994742], [-0.297338, 0.0, 6.3075], [3.270838, 2.9735, 6.3075], [0.0, 0.0, 0.0], [2.9735, 2.9735, 0.0], [0.0, 0.0, 4.205], [2.9735, 2.9735, 4.205], [2.9735, 0.0, 2.1025], [0.0, 2.9735, 2.1025], [2.9735, 0.0, 6.3075], [0.0, 2.9735, 6.3075]]}, "structure_after_relaxing_A": {"symbols": ["O", "O", "O", "O", "O", "O", "O", "O", "O", "O", "O", "O", "Zr", "Zr", "Zr", "Zr", "Ba", "Ba", "Ba", "Ba"], "cell": [[5.947, 0.0, 0.0], [0.0, 5.947, 0.0], [0.0, 0.0, 8.410526]], "positions": [[1.486929, 1.486549, 8.405404], [4.460429, 1.486951, 0.005122], [1.486571, 4.460049, 8.405404], [4.460071, 4.460451, 0.005122], [0.007461, -0.000198, 2.102632], [2.966039, 2.973302, 2.102632], [1.486929, 1.486549, 4.210385], [4.460429, 1.486951, 4.200141], [1.486571, 4.460049, 4.210385], [4.460071, 4.460451, 4.200141], [5.939539, 0.000198, 6.307895], [2.980961, 2.973698, 6.307895], [-0.0, -0.0, 0.0], [2.9735, 2.9735, 0.0], [-0.0, -0.0, 4.205263], [2.9735, 2.9735, 4.205263], [2.973296, -0.000427, 2.102632], [0.000204, 2.973073, 2.102632], [2.973704, 0.000427, 6.307895], [-0.000204, 2.973927, 6.307895]]}}], "superlattice": {"thicknesses_A": {"BaSnO₃": 22.5, "BaZrO₃": 27.3}, "atoms_held": [1, 3, 6, 8, 11, 14, 17, 20, 23, 26, 29, 31, 34, 36, 39, 42, 45, 48, 51, 53, 56, 59, 63, 66, 70, 73, 76, 79, 82, 85, 89, 92, 95, 98, 102, 105, 108, 111, 115, 118], "structure_before_relaxing_A": {"symbols": ["O", "O", "O", "O", "O", "O", "O", "O", "O", "O", "O", "O", "O", "O", "O", "O", "O", "O", "O", "O", "O", "O", "O", "O", "O", "O", "O", "O", "O", "O", "O", "O", "O", "Sn", "Sn", "Sn", "Sn", "Sn", "Sn", "Sn", "Sn", "Sn", "Sn", "Sn", "Ba", "Ba", "Ba", "Ba", "Ba", "Ba", "Ba", "Ba", "Ba", "Ba", "Ba", "O", "O", "O", "O", "O", "O", "O", "O", "O", "O", "O", "O", "O", "O", "O", "O", "O", "O", "O", "O", "O", "O", "O", "O", "O", "O", "O", "O", "O", "O", "O", "O", "O", "O", "O", "O", "O", "O", "O", "Zr", "Zr", "Zr", "Zr", "Zr", "Zr", "Zr", "Zr", "Zr", "Zr", "Zr", "Zr", "Zr", "Ba", "Ba", "Ba", "Ba", "Ba", "Ba", "Ba", "Ba", "Ba", "Ba", "Ba", "Ba", "Ba"], "cell": [[5.947, 0.0, 0.0], [0.0, 5.947, 0.0], [0.0, 0.0, 49.81483]], "positions": [[1.486673, 1.48682, 49.814787], [1.486673, 1.48682, 8.174728], [1.486673, 1.48682, 16.349499], [4.460173, 1.48668, 8.174814], [4.460173, 1.48668, 16.349585], [1.486827, 4.46032, 49.814787], [1.486827, 4.46032, 8.174728], [1.486827, 4.46032, 16.349499], [4.460327, 4.46018, 8.174814], [4.460327, 4.46018, 16.349585], [5.946781, 0.000259, 2.043693], [5.946781, 0.000259, 10.218464], [5.946781, 0.000259, 18.393235], [2.973719, 2.973759, 2.043693], [2.973719, 2.973759, 10.218464], [2.973719, 2.973759, 18.393235], [1.486673, 1.48682, 4.087429], [1.486673, 1.48682, 12.2622], [1.486673, 1.48682, 20.436971], [4.460173, 1.48668, 4.087343], [4.460173, 1.48668, 12.262114], [4.460173, 1.48668, 20.436885], [1.486827, 4.46032, 4.087429], [1.486827, 4.46032, 12.2622], [1.486827, 4.46032, 20.436971], [4.460327, 4.46018, 4.087343], [4.460327, 4.46018, 12.262114], [4.460327, 4.46018, 20.436885], [0.000219, 5.946741, 6.131078], [0.000219, 5.946741, 14.305849], [2.973281, 2.973241, 6.131078], [2.973281, 2.973241, 14.305849], [2.973281, 2.973241, 22.48062], [-0.0, -0.0, -0.0], [-0.0, -0.0, 8.174771], [-0.0, -0.0, 16.349542], [2.9735, 2.9735, 8.174771], [2.9735, 2.9735, 16.349542], [-0.0, -0.0, 4.087386], [-0.0, -0.0, 12.262157], [-0.0, -0.0, 20.436928], [2.9735, 2.9735, 4.087386], [2.9735, 2.9735, 12.262157], [2.9735, 2.9735, 20.436928], [2.973731, 5e-05, 2.043693], [2.973731, 5e-05, 10.218464], [2.973731, 5e-05, 18.393235], [5.946769, 2.97355, 2.043693], [5.946769, 2.97355, 10.218464], [5.946769, 2.97355, 18.393235], [2.973269, 5.94695, 6.131078], [2.973269, 5.94695, 14.305849], [0.000231, 2.97345, 6.131078], [0.000231, 2.97345, 14.305849], [0.000231, 2.97345, 22.48062], [1.486929, 1.486549, 24.57813], [1.486929, 1.486549, 32.988656], [1.486929, 1.486549, 41.399182], [4.460429, 1.486951, 24.588374], [4.460429, 1.486951, 32.9989], [4.460429, 1.486951, 41.409426], [4.460429, 1.486951, 0.005122], [1.486571, 4.460049, 24.57813], [1.486571, 4.460049, 32.988656], [1.486571, 4.460049, 41.399182], [4.460071, 4.460451, 24.588374], [4.460071, 4.460451, 32.9989], [4.460071, 4.460451, 41.409426], [4.460071, 4.460451, 0.005122], [0.007461, 5.946802, 26.685884], [0.007461, 5.946802, 35.09641], [0.007461, 5.946802, 43.506936], [2.966039, 2.973302, 26.685884], [2.966039, 2.973302, 35.09641], [2.966039, 2.973302, 43.506936], [1.486929, 1.486549, 28.793637], [1.486929, 1.486549, 37.204163], [1.486929, 1.486549, 45.614689], [4.460429, 1.486951, 28.783393], [4.460429, 1.486951, 37.193919], [4.460429, 1.486951, 45.604445], [1.486571, 4.460049, 28.793637], [1.486571, 4.460049, 37.204163], [1.486571, 4.460049, 45.614689], [4.460071, 4.460451, 28.783393], [4.460071, 4.460451, 37.193919], [4.460071, 4.460451, 45.604445], [5.939539, 0.000198, 22.480621], [5.939539, 0.000198, 30.891147], [5.939539, 0.000198, 39.301673], [5.939539, 0.000198, 47.712199], [2.980961, 2.973698, 30.891147], [2.980961, 2.973698, 39.301673], [2.980961, 2.973698, 47.712199], [-0.0, -0.0, 24.583252], [-0.0, -0.0, 32.993778], [-0.0, -0.0, 41.404304], [2.9735, 2.9735, 24.583252], [2.9735, 2.9735, 32.993778], [2.9735, 2.9735, 41.404304], [2.9735, 2.9735, -0.0], [-0.0, -0.0, 28.788515], [-0.0, -0.0, 37.199041], [-0.0, -0.0, 45.609567], [2.9735, 2.9735, 28.788515], [2.9735, 2.9735, 37.199041], [2.9735, 2.9735, 45.609567], [2.973296, 5.946573, 26.685884], [2.973296, 5.946573, 35.09641], [2.973296, 5.946573, 43.506936], [0.000204, 2.973073, 26.685884], [0.000204, 2.973073, 35.09641], [0.000204, 2.973073, 43.506936], [2.973704, 0.000427, 22.480621], [2.973704, 0.000427, 30.891147], [2.973704, 0.000427, 39.301673], [2.973704, 0.000427, 47.712199], [5.946796, 2.973927, 30.891147], [5.946796, 2.973927, 39.301673], [5.946796, 2.973927, 47.712199]]}, "structure_after_relaxing_A": {"symbols": ["O", "O", "O", "O", "O", "O", "O", "O", "O", "O", "O", "O", "O", "O", "O", "O", "O", "O", "O", "O", "O", "O", "O", "O", "O", "O", "O", "O", "O", "O", "O", "O", "O", "Sn", "Sn", "Sn", "Sn", "Sn", "Sn", "Sn", "Sn", "Sn", "Sn", "Sn", "Ba", "Ba", "Ba", "Ba", "Ba", "Ba", "Ba", "Ba", "Ba", "Ba", "Ba", "O", "O", "O", "O", "O", "O", "O", "O", "O", "O", "O", "O", "O", "O", "O", "O", "O", "O", "O", "O", "O", "O", "O", "O", "O", "O", "O", "O", "O", "O", "O", "O", "O", "O", "O", "O", "O", "O", "O", "Zr", "Zr", "Zr", "Zr", "Zr", "Zr", "Zr", "Zr", "Zr", "Zr", "Zr", "Zr", "Zr", "Ba", "Ba", "Ba", "Ba", "Ba", "Ba", "Ba", "Ba", "Ba", "Ba", "Ba", "Ba", "Ba"], "cell": [[5.947, 0.0, 0.0], [0.0, 5.947, 0.0], [0.0, 0.0, 49.81483]], "positions": [[1.478426, 1.478366, 49.775552], [1.486673, 1.48682, 8.174728], [1.486417, 1.486821, 16.351889], [4.460173, 1.48668, 8.174814], [4.459917, 1.486681, 16.352214], [1.47858, 4.468774, 49.775552], [1.486827, 4.46032, 8.174728], [1.486571, 4.460319, 16.351889], [4.460327, 4.46018, 8.174814], [4.460071, 4.460179, 16.352214], [5.948437, 0.000259, 2.034521], [5.946781, 0.000259, 10.218464], [5.947168, 0.000259, 18.396189], [2.973137, 2.973759, 2.057371], [2.973719, 2.973759, 10.218464], [2.972383, 2.973759, 18.396189], [1.48523, 1.485366, 4.082305], [1.486673, 1.48682, 12.2622], [1.48579, 1.486959, 20.449721], [4.461676, 1.485194, 4.081337], [4.460173, 1.48668, 12.262114], [4.459292, 1.486541, 20.448171], [1.485384, 4.461774, 4.082305], [1.486827, 4.46032, 12.2622], [1.485944, 4.460181, 20.449721], [4.46183, 4.461666, 4.081337], [4.460327, 4.46018, 12.262114], [4.459446, 4.460319, 20.448171], [-0.000416, 5.946741, 6.130792], [0.000219, 5.946741, 14.305849], [2.973699, 2.973241, 6.131349], [2.973281, 2.973241, 14.305849], [2.974508, 2.973241, 22.481723], [8.9e-05, 0.0, -0.037449], [0.0, 0.0, 8.174771], [-0.000235, 0.0, 16.351337], [2.9735, 2.9735, 8.174771], [2.973205, 2.9735, 16.351338], [0.000129, 0.0, 4.081717], [0.0, 0.0, 12.262157], [-0.000809, 0.0, 20.44239], [2.973406, 2.9735, 4.090984], [2.9735, 2.9735, 12.262157], [2.972913, 2.9735, 20.442389], [2.973945, 5e-05, 2.05202], [2.973731, 5e-05, 10.218464], [2.972948, 5e-05, 18.39616], [5.946767, 2.97355, 2.052028], [5.946769, 2.97355, 10.218464], [5.946509, 2.97355, 18.396159], [2.973409, 5.94695, 6.131509], [2.973269, 5.94695, 14.305849], [-4.6e-05, 2.97345, 6.131492], [0.000231, 2.97345, 14.305849], [-0.000425, 2.97345, 22.47594], [1.486156, 1.48666, 24.592677], [1.486929, 1.486549, 32.988656], [1.48688, 1.48608, 41.399622], [4.459655, 1.486839, 24.596166], [4.460429, 1.486951, 32.9989], [4.461005, 1.486787, 41.408363], [4.46905, 1.478536, -0.037188], [1.485798, 4.459938, 24.592677], [1.486571, 4.460049, 32.988656], [1.486522, 4.460518, 41.399622], [4.459297, 4.460563, 24.596166], [4.460071, 4.460451, 32.9989], [4.460647, 4.460615, 41.408363], [4.468692, 4.468866, -0.037188], [0.00296, 5.946802, 26.681089], [0.007461, 5.946802, 35.09641], [0.004721, 5.946802, 43.512656], [2.969275, 2.973302, 26.681088], [2.966039, 2.973302, 35.09641], [2.968274, 2.973302, 43.503159], [1.486536, 1.486542, 28.790383], [1.486929, 1.486549, 37.204163], [1.487073, 1.486535, 45.605914], [4.460039, 1.486961, 28.783438], [4.460429, 1.486951, 37.193919], [4.460496, 1.487028, 45.600988], [1.486178, 4.460056, 28.790383], [1.486571, 4.460049, 37.204163], [1.486715, 4.460063, 45.605914], [4.459681, 4.460441, 28.783438], [4.460071, 4.460451, 37.193919], [4.460138, 4.460374, 45.600988], [5.944929, 0.000198, 22.481724], [5.940686, 0.000198, 30.889342], [5.939539, 0.000198, 39.301673], [5.944823, 0.000198, 47.715743], [2.979518, 2.973698, 30.889342], [2.980961, 2.973698, 39.301673], [2.976154, 2.973698, 47.70345], [-0.00028, 0.0, 24.587087], [0.0, 0.0, 32.993778], [-0.000217, 0.0, 41.405641], [2.972808, 2.9735, 24.587086], [2.9735, 2.9735, 32.993778], [2.973693, 2.9735, 41.402821], [2.97392, 2.9735, -0.03229], [-0.00071, 0.0, 28.786854], [0.0, 0.0, 37.199041], [0.000323, 0.0, 45.612674], [2.973223, 2.9735, 28.786854], [2.9735, 2.9735, 37.199041], [2.973404, 2.9735, 45.600969], [2.973127, 5.946573, 26.679785], [2.973296, 5.946573, 35.09641], [2.973577, 5.946573, 43.508261], [-0.000452, 2.973073, 26.679785], [0.000204, 2.973073, 35.09641], [9.8e-05, 2.973073, 43.508264], [2.972971, 0.000427, 22.475947], [2.973109, 0.000427, 30.888835], [2.973704, 0.000427, 39.301673], [2.974038, 0.000427, 47.711643], [5.946759, 2.973927, 30.888831], [5.946796, 2.973927, 39.301673], [5.946876, 2.973927, 47.71164]]}}, "run_times": ["r²SCAN relaxation of a strained layer in the DFT code, 4 runs (20 atoms): 38 to 77 s each on 16 vCPUs (AMD EPYC).", "r²SCAN bands and permittivity of a strained layer in the DFT code, 2 runs (20 atoms): 100 to 113 s each on 16 vCPUs (AMD EPYC).", "r²SCAN, HSE06, dielectric-dependent hybrid and spin–orbit levels of a strained layer in the DFT code, 2 runs (20 atoms): 133 to 157 s each on 16 vCPUs (AMD EPYC).", "r²SCAN relaxation of the superlattice (120 atoms): 157 s on 16 vCPUs (AMD EPYC)."]}